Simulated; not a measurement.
{"series": "Protons in whole cells of amorphous Sn–Zn oxides", "what_changes": "Zn's share of the cations, with the O that keeps every cation fully oxidised, and the cells' size and rate of cooling where the members' names differ in them. Size alone can do as much as a cation, since In-rich cells of 60 metal atoms quenched 2 to 3% denser than those of 72. Films of In, Ga and Zn alone, but for In₂O₃ in its smaller cells, were quenched by another version of the learned potential", "about": "These values are gathered from the members' own records, and the series may have further members that aren't given here. A pair of members is compared in the methods that have both. The methods disagree on it if two put it in opposite orders, each by more than any stated margin, and it's otherwise too close to tell if one is within that margin. Signs are counted likewise. A percentage is null where the mean size is within the margin. Agreement between methods doesn't show that they're right.", "quantities": [{"quantity": "the mean over cells of the level (+1/−1) between a cell's lowest forms, with H⁻ alone at −1, from the conduction edge, in eV", "methods_and_checks": ["Plane-wave PAW DFT, in periodic amorphous cells of 52 to 72 metal atoms that a learned potential quenched and r²SCAN relaxed. r²SCAN found the structures, and the hybrids are single points there. DD-PBE0 has 1/ε∞ of exact exchange, and HISS is a double range-separated hybrid. \"HSE06, relaxed\" is no single point, but has each structure converged again in HSE06. The hybrids ran only at each cell's weightiest sites and saddles, of which there are mostly 10 to 25. The film wasn't annealed about the proton. At −1, H may be H⁻ on metal, or a hydroxyl beside two electrons that metals trap, which in In–Ga–Zn oxides is usually the lower. The methods share their cells, so they can agree on a difference that is only the cells' scatter, and the margin is only about one standard error of a difference. A formation energy has the Fermi level at the same method's conduction edge, with the atoms at rest, counts O from ½O₂ and H from ½H₂, and has Kumagai and Oba's correction for a charge's images, as the mean over the cell's converged structures at that charge. The level is the Fermi level at which the lowest forms that were found at the two charges tie, wherever they lie in the cell. It's counted from that edge, so one in the gap is negative. Nothing that this method gives for defects in this film has been checked against measurements. Against six measured amorphous oxides with Sn or Mg, HSE06's gaps were on average 31% too narrow, and HISS's and DD-PBE0's 12 and 15% off (root mean squares). What follows is of the same method in oxides of In, Ga and Zn alone. We found no measured thermodynamic level or formation energy of this defect in an amorphous film, so those and their trends with composition are unchecked. r²SCAN and HSE06 make H a shallow donor in crystalline ZnO, In₂O₃ and β-Ga₂O₃, as H or muonium is observed to be, while DD-PBE0 and HISS put its (+1/−1) level 0.3 eV under β-Ga₂O₃'s conduction edge. In dense amorphous InGaZnO₄ each method makes the lowest H⁺ stabler than the lowest H⁻ up to the conduction edge, in all eight cells, and in HSE06 no neutral atom was stable at any of 58 sites, as measured carriers and muons imply. A hydroxyl beside two trapped electrons, which was searched after that check, is stabler than the cell's lowest H⁺ at the edge in one of them in DD-PBE0 and HISS, and in none in r²SCAN or HSE06. With no bar set, H⁻'s filled level there (at the 50 or so sites where it stood out from the valence band) was on average 27% shallower in HSE06 than a measured state that grows with H but may be OH's, and 3 to 6% deeper in HISS and DD-PBE0. Five of hydrogen's harmonic wavenumbers in crystalline ZnO and In₂O₃ were 5.3% from measured ones in r²SCAN (root mean square, with the stretches' anharmonicity taken out), which just misses our bar of 5%. HSE06's gap of amorphous InGaZnO₄ is 21% under measured ones, and DD-PBE0's and HISS's are 8 to 9% over."], "members": [{"member": "SnO₂, in cells of 156 atoms, cooled at 30 K/ps", "note": "6 cells have it, and the standard error is about 0.03.", "r²SCAN": 1.4, "HSE06": 1.29, "DD-PBE0": 0.95, "HISS": 0.93, "HSE06, relaxed": 1.23}, {"member": "Sn:Zn = 1:1, in cells of 155 atoms, cooled at 30 K/ps", "note": "6 cells have it, and the standard error is about 0.04.", "r²SCAN": 1.18, "HSE06": 1.06, "DD-PBE0": 0.7, "HISS": 0.7, "HSE06, relaxed": 1.0}, {"member": "Sn:Zn = 1:2, in cells of 154 atoms, cooled at 30 K/ps", "note": "6 cells have it, and the standard error is about 0.04.", "r²SCAN": 0.93, "HSE06": 0.79, "DD-PBE0": 0.42, "HISS": 0.45, "HSE06, relaxed": 0.75}], "agreement": {"margin": 0.05, "all methods": {"on_each_member's_sign": {"agree": 3, "disagree": 0}, "on_each_pair's_order": {"agree": 3, "disagree": 0}}, "HSE06 against r²SCAN": {"on_each_member's_sign": {"agree": 3, "disagree": 0}, "on_each_pair's_order": {"agree": 3, "disagree": 0}, "mean_difference": -0.123, "mean_absolute_difference_as_percent_of_the_mean_size": 10.5, "mean_absolute_difference_in_changes_between_members_as_percent_of_their_mean_size": 6.4}, "DD-PBE0 against r²SCAN": {"on_each_member's_sign": {"agree": 3, "disagree": 0}, "on_each_pair's_order": {"agree": 3, "disagree": 0}, "mean_difference": -0.48, "mean_absolute_difference_as_percent_of_the_mean_size": 41.0, "mean_absolute_difference_in_changes_between_members_as_percent_of_their_mean_size": 12.8}, "HISS against r²SCAN": {"on_each_member's_sign": {"agree": 3, "disagree": 0}, "on_each_pair's_order": {"agree": 3, "disagree": 0}, "mean_difference": -0.477, "mean_absolute_difference_as_percent_of_the_mean_size": 40.7, "mean_absolute_difference_in_changes_between_members_as_percent_of_their_mean_size": 2.1}, "HSE06, relaxed against r²SCAN": {"on_each_member's_sign": {"agree": 3, "disagree": 0}, "on_each_pair's_order": {"agree": 3, "disagree": 0}, "mean_difference": -0.177, "mean_absolute_difference_as_percent_of_the_mean_size": 15.1, "mean_absolute_difference_in_changes_between_members_as_percent_of_their_mean_size": 2.1}}}, {"quantity": "the mean over cells of the level (+1/−1) between a cell's lowest forms, with the lower of H⁻ and a hydroxyl beside two trapped electrons, from the conduction edge, in eV", "methods_and_checks": ["Plane-wave PAW DFT, in periodic amorphous cells of 52 to 72 metal atoms that a learned potential quenched and r²SCAN relaxed. r²SCAN found the structures, and the hybrids are single points there. DD-PBE0 has 1/ε∞ of exact exchange, and HISS is a double range-separated hybrid. \"HSE06, relaxed\" is no single point, but has each structure converged again in HSE06. The hybrids ran only at each cell's weightiest sites and saddles, of which there are mostly 10 to 25. The film wasn't annealed about the proton. At −1, H may be H⁻ on metal, or a hydroxyl beside two electrons that metals trap, which in In–Ga–Zn oxides is usually the lower. The methods share their cells, so they can agree on a difference that is only the cells' scatter, and the margin is only about one standard error of a difference. A formation energy has the Fermi level at the same method's conduction edge, with the atoms at rest, counts O from ½O₂ and H from ½H₂, and has Kumagai and Oba's correction for a charge's images, as the mean over the cell's converged structures at that charge. The level is the Fermi level at which the lowest forms that were found at the two charges tie, wherever they lie in the cell. It's counted from that edge, so one in the gap is negative. At −1, H was also searched throughout the cell as a hydroxyl beside two electrons that metals trap, mostly by drawing two metals together as the O between them made way, or by making room for a lone pair on any Sn, Sb or Ge. That search was at (¼, ¼, ¼), and passed over any form whose undoing left the glass itself lower. Each such form has its own correction for images. It had no hops, so how fast it arises is unknown. Nothing that this method gives for defects in this film has been checked against measurements. Against six measured amorphous oxides with Sn or Mg, HSE06's gaps were on average 31% too narrow, and HISS's and DD-PBE0's 12 and 15% off (root mean squares). What follows is of the same method in oxides of In, Ga and Zn alone. We found no measured thermodynamic level or formation energy of this defect in an amorphous film, so those and their trends with composition are unchecked. r²SCAN and HSE06 make H a shallow donor in crystalline ZnO, In₂O₃ and β-Ga₂O₃, as H or muonium is observed to be, while DD-PBE0 and HISS put its (+1/−1) level 0.3 eV under β-Ga₂O₃'s conduction edge. In dense amorphous InGaZnO₄ each method makes the lowest H⁺ stabler than the lowest H⁻ up to the conduction edge, in all eight cells, and in HSE06 no neutral atom was stable at any of 58 sites, as measured carriers and muons imply. A hydroxyl beside two trapped electrons, which was searched after that check, is stabler than the cell's lowest H⁺ at the edge in one of them in DD-PBE0 and HISS, and in none in r²SCAN or HSE06. With no bar set, H⁻'s filled level there (at the 50 or so sites where it stood out from the valence band) was on average 27% shallower in HSE06 than a measured state that grows with H but may be OH's, and 3 to 6% deeper in HISS and DD-PBE0. Five of hydrogen's harmonic wavenumbers in crystalline ZnO and In₂O₃ were 5.3% from measured ones in r²SCAN (root mean square, with the stretches' anharmonicity taken out), which just misses our bar of 5%. HSE06's gap of amorphous InGaZnO₄ is 21% under measured ones, and DD-PBE0's and HISS's are 8 to 9% over."], "members": [{"member": "SnO₂, in cells of 156 atoms, cooled at 30 K/ps", "note": "6 cells have it, and the standard error is about 0.06. In 2 of those cells it rests on a trap that is shallow in r²SCAN, and half or more of such forms ionised in a larger cell of an In–Ga–Zn oxide.", "r²SCAN": 0.77, "HSE06": 0.65, "DD-PBE0": 0.32, "HISS": 0.37, "HSE06, relaxed": 0.6}, {"member": "Sn:Zn = 1:1, in cells of 155 atoms, cooled at 30 K/ps", "note": "6 cells have it, and the standard error is about 0.09. In 1 of those cells it rests on a trap that is shallow in r²SCAN, and half or more of such forms ionised in a larger cell of an In–Ga–Zn oxide.", "r²SCAN": 0.77, "HSE06": 0.59, "DD-PBE0": 0.24, "HISS": 0.26, "HSE06, relaxed": 0.54}, {"member": "Sn:Zn = 1:2, in cells of 154 atoms, cooled at 30 K/ps", "note": "6 cells have it, and the standard error is about 0.08. In 1 of those cells it rests on a trap that is shallow in r²SCAN, and half or more of such forms ionised in a larger cell of an In–Ga–Zn oxide.", "r²SCAN": 0.58, "HSE06": 0.39, "DD-PBE0": 0.01, "HISS": 0.05, "HSE06, relaxed": 0.34}], "agreement": {"margin": 0.13, "all methods": {"on_each_member's_sign": {"agree": 2, "disagree": 0, "too_close_to_tell": 1}, "on_each_pair's_order": {"agree": 2, "disagree": 0, "too_close_to_tell": 1}}, "HSE06 against r²SCAN": {"on_each_member's_sign": {"agree": 3, "disagree": 0}, "on_each_pair's_order": {"agree": 2, "disagree": 0, "too_close_to_tell": 1}, "mean_difference": -0.163, "mean_absolute_difference_as_percent_of_the_mean_size": 23.1, "mean_absolute_difference_in_changes_between_members_as_percent_of_their_mean_size": null}, "DD-PBE0 against r²SCAN": {"on_each_member's_sign": {"agree": 2, "disagree": 0, "too_close_to_tell": 1}, "on_each_pair's_order": {"agree": 2, "disagree": 0, "too_close_to_tell": 1}, "mean_difference": -0.517, "mean_absolute_difference_as_percent_of_the_mean_size": 73.1, "mean_absolute_difference_in_changes_between_members_as_percent_of_their_mean_size": null}, "HISS against r²SCAN": {"on_each_member's_sign": {"agree": 2, "disagree": 0, "too_close_to_tell": 1}, "on_each_pair's_order": {"agree": 2, "disagree": 0, "too_close_to_tell": 1}, "mean_difference": -0.48, "mean_absolute_difference_as_percent_of_the_mean_size": 67.9, "mean_absolute_difference_in_changes_between_members_as_percent_of_their_mean_size": null}, "HSE06, relaxed against r²SCAN": {"on_each_member's_sign": {"agree": 3, "disagree": 0}, "on_each_pair's_order": {"agree": 2, "disagree": 0, "too_close_to_tell": 1}, "mean_difference": -0.213, "mean_absolute_difference_as_percent_of_the_mean_size": 30.2, "mean_absolute_difference_in_changes_between_members_as_percent_of_their_mean_size": null}}}, {"quantity": "the mean over cells of a cell's lowest formation energy at charge +1, with the Fermi level at the conduction edge, in eV", "methods_and_checks": ["Plane-wave PAW DFT, in periodic amorphous cells of 52 to 72 metal atoms that a learned potential quenched and r²SCAN relaxed. r²SCAN found the structures, and the hybrids are single points there. DD-PBE0 has 1/ε∞ of exact exchange, and HISS is a double range-separated hybrid. \"HSE06, relaxed\" is no single point, but has each structure converged again in HSE06. The hybrids ran only at each cell's weightiest sites and saddles, of which there are mostly 10 to 25. The film wasn't annealed about the proton. At −1, H may be H⁻ on metal, or a hydroxyl beside two electrons that metals trap, which in In–Ga–Zn oxides is usually the lower. The methods share their cells, so they can agree on a difference that is only the cells' scatter, and the margin is only about one standard error of a difference. A formation energy has the Fermi level at the same method's conduction edge, with the atoms at rest, counts O from ½O₂ and H from ½H₂, and has Kumagai and Oba's correction for a charge's images, as the mean over the cell's converged structures at that charge. The level is the Fermi level at which the lowest forms that were found at the two charges tie, wherever they lie in the cell. It's counted from that edge, so one in the gap is negative. Nothing that this method gives for defects in this film has been checked against measurements. Against six measured amorphous oxides with Sn or Mg, HSE06's gaps were on average 31% too narrow, and HISS's and DD-PBE0's 12 and 15% off (root mean squares). What follows is of the same method in oxides of In, Ga and Zn alone. We found no measured thermodynamic level or formation energy of this defect in an amorphous film, so those and their trends with composition are unchecked. r²SCAN and HSE06 make H a shallow donor in crystalline ZnO, In₂O₃ and β-Ga₂O₃, as H or muonium is observed to be, while DD-PBE0 and HISS put its (+1/−1) level 0.3 eV under β-Ga₂O₃'s conduction edge. In dense amorphous InGaZnO₄ each method makes the lowest H⁺ stabler than the lowest H⁻ up to the conduction edge, in all eight cells, and in HSE06 no neutral atom was stable at any of 58 sites, as measured carriers and muons imply. A hydroxyl beside two trapped electrons, which was searched after that check, is stabler than the cell's lowest H⁺ at the edge in one of them in DD-PBE0 and HISS, and in none in r²SCAN or HSE06. With no bar set, H⁻'s filled level there (at the 50 or so sites where it stood out from the valence band) was on average 27% shallower in HSE06 than a measured state that grows with H but may be OH's, and 3 to 6% deeper in HISS and DD-PBE0. Five of hydrogen's harmonic wavenumbers in crystalline ZnO and In₂O₃ were 5.3% from measured ones in r²SCAN (root mean square, with the stretches' anharmonicity taken out), which just misses our bar of 5%. HSE06's gap of amorphous InGaZnO₄ is 21% under measured ones, and DD-PBE0's and HISS's are 8 to 9% over."], "members": [{"member": "SnO₂, in cells of 156 atoms, cooled at 30 K/ps", "note": "6 cells have it, and the standard error is about 0.05.", "r²SCAN": -1.98, "HSE06": -1.87, "DD-PBE0": -1.54, "HISS": -1.61, "HSE06, relaxed": -1.82}, {"member": "Sn:Zn = 1:1, in cells of 155 atoms, cooled at 30 K/ps", "note": "6 cells have it, and the standard error is about 0.04.", "r²SCAN": -1.38, "HSE06": -1.25, "DD-PBE0": -0.9, "HISS": -0.94, "HSE06, relaxed": -1.19}, {"member": "Sn:Zn = 1:2, in cells of 154 atoms, cooled at 30 K/ps", "note": "6 cells have it, and the standard error is about 0.05.", "r²SCAN": -1.23, "HSE06": -1.1, "DD-PBE0": -0.74, "HISS": -0.83, "HSE06, relaxed": -1.05}], "agreement": {"margin": 0.07, "all methods": {"on_each_member's_sign": {"agree": 3, "disagree": 0}, "on_each_pair's_order": {"agree": 3, "disagree": 0}}, "HSE06 against r²SCAN": {"on_each_member's_sign": {"agree": 3, "disagree": 0}, "on_each_pair's_order": {"agree": 3, "disagree": 0}, "mean_difference": 0.123, "mean_absolute_difference_as_percent_of_the_mean_size": 8.1, "mean_absolute_difference_in_changes_between_members_as_percent_of_their_mean_size": 2.7}, "DD-PBE0 against r²SCAN": {"on_each_member's_sign": {"agree": 3, "disagree": 0}, "on_each_pair's_order": {"agree": 3, "disagree": 0}, "mean_difference": 0.47, "mean_absolute_difference_as_percent_of_the_mean_size": 30.7, "mean_absolute_difference_in_changes_between_members_as_percent_of_their_mean_size": 6.7}, "HISS against r²SCAN": {"on_each_member's_sign": {"agree": 3, "disagree": 0}, "on_each_pair's_order": {"agree": 3, "disagree": 0}, "mean_difference": 0.403, "mean_absolute_difference_as_percent_of_the_mean_size": 26.4, "mean_absolute_difference_in_changes_between_members_as_percent_of_their_mean_size": 9.3}, "HSE06, relaxed against r²SCAN": {"on_each_member's_sign": {"agree": 3, "disagree": 0}, "on_each_pair's_order": {"agree": 3, "disagree": 0}, "mean_difference": 0.177, "mean_absolute_difference_as_percent_of_the_mean_size": 11.5, "mean_absolute_difference_in_changes_between_members_as_percent_of_their_mean_size": 4.0}}}, {"quantity": "the mean over cells of a cell's lowest formation energy at charge −1 as H⁻, with the Fermi level at the conduction edge, in eV", "methods_and_checks": ["Plane-wave PAW DFT, in periodic amorphous cells of 52 to 72 metal atoms that a learned potential quenched and r²SCAN relaxed. r²SCAN found the structures, and the hybrids are single points there. DD-PBE0 has 1/ε∞ of exact exchange, and HISS is a double range-separated hybrid. \"HSE06, relaxed\" is no single point, but has each structure converged again in HSE06. The hybrids ran only at each cell's weightiest sites and saddles, of which there are mostly 10 to 25. The film wasn't annealed about the proton. At −1, H may be H⁻ on metal, or a hydroxyl beside two electrons that metals trap, which in In–Ga–Zn oxides is usually the lower. The methods share their cells, so they can agree on a difference that is only the cells' scatter, and the margin is only about one standard error of a difference. A formation energy has the Fermi level at the same method's conduction edge, with the atoms at rest, counts O from ½O₂ and H from ½H₂, and has Kumagai and Oba's correction for a charge's images, as the mean over the cell's converged structures at that charge. The level is the Fermi level at which the lowest forms that were found at the two charges tie, wherever they lie in the cell. It's counted from that edge, so one in the gap is negative. Nothing that this method gives for defects in this film has been checked against measurements. Against six measured amorphous oxides with Sn or Mg, HSE06's gaps were on average 31% too narrow, and HISS's and DD-PBE0's 12 and 15% off (root mean squares). What follows is of the same method in oxides of In, Ga and Zn alone. We found no measured thermodynamic level or formation energy of this defect in an amorphous film, so those and their trends with composition are unchecked. r²SCAN and HSE06 make H a shallow donor in crystalline ZnO, In₂O₃ and β-Ga₂O₃, as H or muonium is observed to be, while DD-PBE0 and HISS put its (+1/−1) level 0.3 eV under β-Ga₂O₃'s conduction edge. In dense amorphous InGaZnO₄ each method makes the lowest H⁺ stabler than the lowest H⁻ up to the conduction edge, in all eight cells, and in HSE06 no neutral atom was stable at any of 58 sites, as measured carriers and muons imply. A hydroxyl beside two trapped electrons, which was searched after that check, is stabler than the cell's lowest H⁺ at the edge in one of them in DD-PBE0 and HISS, and in none in r²SCAN or HSE06. With no bar set, H⁻'s filled level there (at the 50 or so sites where it stood out from the valence band) was on average 27% shallower in HSE06 than a measured state that grows with H but may be OH's, and 3 to 6% deeper in HISS and DD-PBE0. Five of hydrogen's harmonic wavenumbers in crystalline ZnO and In₂O₃ were 5.3% from measured ones in r²SCAN (root mean square, with the stretches' anharmonicity taken out), which just misses our bar of 5%. HSE06's gap of amorphous InGaZnO₄ is 21% under measured ones, and DD-PBE0's and HISS's are 8 to 9% over."], "members": [{"member": "SnO₂, in cells of 156 atoms, cooled at 30 K/ps", "note": "6 cells have it, and the standard error is about 0.10.", "r²SCAN": 0.83, "HSE06": 0.71, "DD-PBE0": 0.35, "HISS": 0.25, "HSE06, relaxed": 0.64}, {"member": "Sn:Zn = 1:1, in cells of 155 atoms, cooled at 30 K/ps", "note": "6 cells have it, and the standard error is about 0.07.", "r²SCAN": 0.98, "HSE06": 0.87, "DD-PBE0": 0.5, "HISS": 0.47, "HSE06, relaxed": 0.81}, {"member": "Sn:Zn = 1:2, in cells of 154 atoms, cooled at 30 K/ps", "note": "6 cells have it, and the standard error is about 0.09.", "r²SCAN": 0.62, "HSE06": 0.49, "DD-PBE0": 0.1, "HISS": 0.08, "HSE06, relaxed": 0.44}], "agreement": {"margin": 0.14, "all methods": {"on_each_member's_sign": {"agree": 2, "disagree": 0, "too_close_to_tell": 1}, "on_each_pair's_order": {"agree": 3, "disagree": 0}}, "HSE06 against r²SCAN": {"on_each_member's_sign": {"agree": 3, "disagree": 0}, "on_each_pair's_order": {"agree": 3, "disagree": 0}, "mean_difference": -0.12, "mean_absolute_difference_as_percent_of_the_mean_size": 14.8, "mean_absolute_difference_in_changes_between_members_as_percent_of_their_mean_size": 5.6}, "DD-PBE0 against r²SCAN": {"on_each_member's_sign": {"agree": 2, "disagree": 0, "too_close_to_tell": 1}, "on_each_pair's_order": {"agree": 3, "disagree": 0}, "mean_difference": -0.493, "mean_absolute_difference_as_percent_of_the_mean_size": 60.9, "mean_absolute_difference_in_changes_between_members_as_percent_of_their_mean_size": 11.1}, "HISS against r²SCAN": {"on_each_member's_sign": {"agree": 2, "disagree": 0, "too_close_to_tell": 1}, "on_each_pair's_order": {"agree": 3, "disagree": 0}, "mean_difference": -0.543, "mean_absolute_difference_as_percent_of_the_mean_size": 67.1, "mean_absolute_difference_in_changes_between_members_as_percent_of_their_mean_size": 19.4}, "HSE06, relaxed against r²SCAN": {"on_each_member's_sign": {"agree": 3, "disagree": 0}, "on_each_pair's_order": {"agree": 3, "disagree": 0}, "mean_difference": -0.18, "mean_absolute_difference_as_percent_of_the_mean_size": 22.2, "mean_absolute_difference_in_changes_between_members_as_percent_of_their_mean_size": 5.6}}}, {"quantity": "the mean over cells of the long-range barrier at charge +1, in eV", "methods_and_checks": ["Plane-wave PAW DFT, in periodic amorphous cells of 52 to 72 metal atoms that a learned potential quenched and r²SCAN relaxed. r²SCAN found the structures, and the hybrids are single points there. DD-PBE0 has 1/ε∞ of exact exchange, and HISS is a double range-separated hybrid. \"HSE06, relaxed\" is no single point, but has each structure converged again in HSE06. The hybrids ran only at each cell's weightiest sites and saddles, of which there are mostly 10 to 25. The film wasn't annealed about the proton. At −1, H may be H⁻ on metal, or a hydroxyl beside two electrons that metals trap, which in In–Ga–Zn oxides is usually the lower. The methods share their cells, so they can agree on a difference that is only the cells' scatter, and the margin is only about one standard error of a difference. D is the diffusivity of one defect of charge +1 on a cell's network of hops, and the barrier is that of the lowest way across it. D at the edge is for the Fermi level at the conduction edge, if the proton freely becomes the cell's lowest hydride or, where that was searched, its lowest hydroxyl beside two trapped electrons, which are assumed not to move. It counts H's own three modes in each. A hydride can in fact hop, which may raise it by several decades where the (+1/−1) level is in the gap, while a lower form at −1 would lower it. Nothing that this method gives for defects in this film has been checked against measurements. Against six measured amorphous oxides with Sn or Mg, HSE06's gaps were on average 31% too narrow, and HISS's and DD-PBE0's 12 and 15% off (root mean squares). What follows is of the same method in oxides of In, Ga and Zn alone. For H⁺ in crystalline In₂O₃, HSE06's diffusivity at 450 °C was 6 times the measured one, within our bar of 30 times, but its activation energy was 44% (0.21 eV) too high, which misses our bar of 25%. In amorphous InGaZnO₄, HSE06's diffusivity (a geometric mean of eight cells) was off from four measured ones by a factor of 12 (from the logarithms' root mean square), within the bar of 30, being about 12 times too low at 100 °C and 19 times too high at 400. Its activation energy was 54% (0.44 eV) over the slope through those four, which misses the bar of 25%, and the other methods' were 46 to 68% over. The search was widened after the first comparison, in which HSE06 had a factor of 14 and 61%. The four are from one study, by way of a later paper's figure, of films rich in H whose ratio we took to be 1:1:1, and don't lie on one line: deuterium's slope up to 200 °C is 0.89 eV, and H's from 300 °C is 1.29. In crystalline ZnO, where we set no bar as measured slopes disagree, HSE06's diffusivity at 300 °C was about 85 times two measured ones, which traps may lower. Models of films' anneals and transistors' drift that were built on like calculations have missed their tests against measurements."], "members": [{"member": "SnO₂, in cells of 156 atoms, cooled at 30 K/ps", "note": "6 cells have it, and the standard error is about 0.08.", "r²SCAN": 1.31, "HSE06": 1.32, "DD-PBE0": 1.33, "HISS": 1.41, "HSE06, relaxed": 1.32}, {"member": "Sn:Zn = 1:1, in cells of 155 atoms, cooled at 30 K/ps", "note": "6 cells have it, and the standard error is about 0.05.", "r²SCAN": 1.2, "HSE06": 1.27, "DD-PBE0": 1.28, "HISS": 1.38, "HSE06, relaxed": 1.27}, {"member": "Sn:Zn = 1:2, in cells of 154 atoms, cooled at 30 K/ps", "note": "6 cells have it, and the standard error is about 0.05.", "r²SCAN": 1.16, "HSE06": 1.25, "DD-PBE0": 1.27, "HISS": 1.42, "HSE06, relaxed": 1.25}], "agreement": {"margin": 0.11, "all methods": {"on_each_member's_sign": {"agree": 3, "disagree": 0}, "on_each_pair's_order": {"agree": 0, "disagree": 0, "too_close_to_tell": 3}}, "HSE06 against r²SCAN": {"on_each_member's_sign": {"agree": 3, "disagree": 0}, "on_each_pair's_order": {"agree": 0, "disagree": 0, "too_close_to_tell": 3}, "mean_difference": 0.0567, "mean_absolute_difference_as_percent_of_the_mean_size": 4.6, "mean_absolute_difference_in_changes_between_members_as_percent_of_their_mean_size": null}, "DD-PBE0 against r²SCAN": {"on_each_member's_sign": {"agree": 3, "disagree": 0}, "on_each_pair's_order": {"agree": 0, "disagree": 0, "too_close_to_tell": 3}, "mean_difference": 0.07, "mean_absolute_difference_as_percent_of_the_mean_size": 5.7, "mean_absolute_difference_in_changes_between_members_as_percent_of_their_mean_size": null}, "HISS against r²SCAN": {"on_each_member's_sign": {"agree": 3, "disagree": 0}, "on_each_pair's_order": {"agree": 0, "disagree": 0, "too_close_to_tell": 3}, "mean_difference": 0.18, "mean_absolute_difference_as_percent_of_the_mean_size": 14.7, "mean_absolute_difference_in_changes_between_members_as_percent_of_their_mean_size": null}, "HSE06, relaxed against r²SCAN": {"on_each_member's_sign": {"agree": 3, "disagree": 0}, "on_each_pair's_order": {"agree": 0, "disagree": 0, "too_close_to_tell": 3}, "mean_difference": 0.0567, "mean_absolute_difference_as_percent_of_the_mean_size": 4.6, "mean_absolute_difference_in_changes_between_members_as_percent_of_their_mean_size": null}}}, {"quantity": "the mean over cells of the formation energy at charge +1 at the top of the lowest way of hops across a cell, with the Fermi level at the conduction edge, in eV", "methods_and_checks": ["Plane-wave PAW DFT, in periodic amorphous cells of 52 to 72 metal atoms that a learned potential quenched and r²SCAN relaxed. r²SCAN found the structures, and the hybrids are single points there. DD-PBE0 has 1/ε∞ of exact exchange, and HISS is a double range-separated hybrid. \"HSE06, relaxed\" is no single point, but has each structure converged again in HSE06. The hybrids ran only at each cell's weightiest sites and saddles, of which there are mostly 10 to 25. The film wasn't annealed about the proton. At −1, H may be H⁻ on metal, or a hydroxyl beside two electrons that metals trap, which in In–Ga–Zn oxides is usually the lower. The methods share their cells, so they can agree on a difference that is only the cells' scatter, and the margin is only about one standard error of a difference. A formation energy has the Fermi level at the same method's conduction edge, with the atoms at rest, counts O from ½O₂ and H from ½H₂, and has Kumagai and Oba's correction for a charge's images, as the mean over the cell's converged structures at that charge. The level is the Fermi level at which the lowest forms that were found at the two charges tie, wherever they lie in the cell. It's counted from that edge, so one in the gap is negative. Nothing that this method gives for defects in this film has been checked against measurements. Against six measured amorphous oxides with Sn or Mg, HSE06's gaps were on average 31% too narrow, and HISS's and DD-PBE0's 12 and 15% off (root mean squares). What follows is of the same method in oxides of In, Ga and Zn alone. For H⁺ in crystalline In₂O₃, HSE06's diffusivity at 450 °C was 6 times the measured one, within our bar of 30 times, but its activation energy was 44% (0.21 eV) too high, which misses our bar of 25%. In amorphous InGaZnO₄, HSE06's diffusivity (a geometric mean of eight cells) was off from four measured ones by a factor of 12 (from the logarithms' root mean square), within the bar of 30, being about 12 times too low at 100 °C and 19 times too high at 400. Its activation energy was 54% (0.44 eV) over the slope through those four, which misses the bar of 25%, and the other methods' were 46 to 68% over. The search was widened after the first comparison, in which HSE06 had a factor of 14 and 61%. The four are from one study, by way of a later paper's figure, of films rich in H whose ratio we took to be 1:1:1, and don't lie on one line: deuterium's slope up to 200 °C is 0.89 eV, and H's from 300 °C is 1.29. In crystalline ZnO, where we set no bar as measured slopes disagree, HSE06's diffusivity at 300 °C was about 85 times two measured ones, which traps may lower. Models of films' anneals and transistors' drift that were built on like calculations have missed their tests against measurements."], "members": [{"member": "SnO₂, in cells of 156 atoms, cooled at 30 K/ps", "note": "6 cells have it, and the standard error is about 0.06.", "r²SCAN": -0.67, "HSE06": -0.55, "DD-PBE0": -0.21, "HISS": -0.2, "HSE06, relaxed": -0.5}, {"member": "Sn:Zn = 1:1, in cells of 155 atoms, cooled at 30 K/ps", "note": "6 cells have it, and the standard error is about 0.03.", "r²SCAN": -0.18, "HSE06": 0.02, "DD-PBE0": 0.37, "HISS": 0.44, "HSE06, relaxed": 0.08}, {"member": "Sn:Zn = 1:2, in cells of 154 atoms, cooled at 30 K/ps", "note": "6 cells have it, and the standard error is about 0.06.", "r²SCAN": -0.07, "HSE06": 0.15, "DD-PBE0": 0.54, "HISS": 0.59, "HSE06, relaxed": 0.2}], "agreement": {"margin": 0.09, "all methods": {"on_each_member's_sign": {"agree": 1, "disagree": 1, "too_close_to_tell": 1}, "on_each_pair's_order": {"agree": 3, "disagree": 0}}, "HSE06 against r²SCAN": {"on_each_member's_sign": {"agree": 1, "disagree": 0, "too_close_to_tell": 2}, "on_each_pair's_order": {"agree": 3, "disagree": 0}, "mean_difference": 0.18, "mean_absolute_difference_as_percent_of_the_mean_size": 58.7, "mean_absolute_difference_in_changes_between_members_as_percent_of_their_mean_size": 16.7}, "DD-PBE0 against r²SCAN": {"on_each_member's_sign": {"agree": 1, "disagree": 1, "too_close_to_tell": 1}, "on_each_pair's_order": {"agree": 3, "disagree": 0}, "mean_difference": 0.54, "mean_absolute_difference_as_percent_of_the_mean_size": 176.1, "mean_absolute_difference_in_changes_between_members_as_percent_of_their_mean_size": 25.0}, "HISS against r²SCAN": {"on_each_member's_sign": {"agree": 1, "disagree": 1, "too_close_to_tell": 1}, "on_each_pair's_order": {"agree": 3, "disagree": 0}, "mean_difference": 0.583, "mean_absolute_difference_as_percent_of_the_mean_size": 190.2, "mean_absolute_difference_in_changes_between_members_as_percent_of_their_mean_size": 31.7}, "HSE06, relaxed against r²SCAN": {"on_each_member's_sign": {"agree": 1, "disagree": 0, "too_close_to_tell": 2}, "on_each_pair's_order": {"agree": 3, "disagree": 0}, "mean_difference": 0.233, "mean_absolute_difference_as_percent_of_the_mean_size": 76.1, "mean_absolute_difference_in_changes_between_members_as_percent_of_their_mean_size": 16.7}}}, {"quantity": "the mean over cells of log10 of D, in cm²/s, at 300 °C", "methods_and_checks": ["Plane-wave PAW DFT, in periodic amorphous cells of 52 to 72 metal atoms that a learned potential quenched and r²SCAN relaxed. r²SCAN found the structures, and the hybrids are single points there. DD-PBE0 has 1/ε∞ of exact exchange, and HISS is a double range-separated hybrid. \"HSE06, relaxed\" is no single point, but has each structure converged again in HSE06. The hybrids ran only at each cell's weightiest sites and saddles, of which there are mostly 10 to 25. The film wasn't annealed about the proton. At −1, H may be H⁻ on metal, or a hydroxyl beside two electrons that metals trap, which in In–Ga–Zn oxides is usually the lower. The methods share their cells, so they can agree on a difference that is only the cells' scatter, and the margin is only about one standard error of a difference. D is the diffusivity of one defect of charge +1 on a cell's network of hops, and the barrier is that of the lowest way across it. D at the edge is for the Fermi level at the conduction edge, if the proton freely becomes the cell's lowest hydride or, where that was searched, its lowest hydroxyl beside two trapped electrons, which are assumed not to move. It counts H's own three modes in each. A hydride can in fact hop, which may raise it by several decades where the (+1/−1) level is in the gap, while a lower form at −1 would lower it. Nothing that this method gives for defects in this film has been checked against measurements. Against six measured amorphous oxides with Sn or Mg, HSE06's gaps were on average 31% too narrow, and HISS's and DD-PBE0's 12 and 15% off (root mean squares). What follows is of the same method in oxides of In, Ga and Zn alone. For H⁺ in crystalline In₂O₃, HSE06's diffusivity at 450 °C was 6 times the measured one, within our bar of 30 times, but its activation energy was 44% (0.21 eV) too high, which misses our bar of 25%. In amorphous InGaZnO₄, HSE06's diffusivity (a geometric mean of eight cells) was off from four measured ones by a factor of 12 (from the logarithms' root mean square), within the bar of 30, being about 12 times too low at 100 °C and 19 times too high at 400. Its activation energy was 54% (0.44 eV) over the slope through those four, which misses the bar of 25%, and the other methods' were 46 to 68% over. The search was widened after the first comparison, in which HSE06 had a factor of 14 and 61%. The four are from one study, by way of a later paper's figure, of films rich in H whose ratio we took to be 1:1:1, and don't lie on one line: deuterium's slope up to 200 °C is 0.89 eV, and H's from 300 °C is 1.29. In crystalline ZnO, where we set no bar as measured slopes disagree, HSE06's diffusivity at 300 °C was about 85 times two measured ones, which traps may lower. Models of films' anneals and transistors' drift that were built on like calculations have missed their tests against measurements."], "members": [{"member": "SnO₂, in cells of 156 atoms, cooled at 30 K/ps", "note": "6 cells have it, and the standard error is about 0.6.", "r²SCAN": -12.4, "HSE06": -12.7, "DD-PBE0": -12.7, "HISS": -13.5, "HSE06, relaxed": -12.7}, {"member": "Sn:Zn = 1:1, in cells of 155 atoms, cooled at 30 K/ps", "note": "6 cells have it, and the standard error is about 0.3.", "r²SCAN": -11.7, "HSE06": -12.0, "DD-PBE0": -12.0, "HISS": -12.6, "HSE06, relaxed": -11.9}, {"member": "Sn:Zn = 1:2, in cells of 154 atoms, cooled at 30 K/ps", "note": "6 cells have it, and the standard error is about 0.4.", "r²SCAN": -10.9, "HSE06": -11.4, "DD-PBE0": -11.5, "HISS": -12.4, "HSE06, relaxed": -11.3}], "agreement": {"margin": 0.79, "all methods": {"on_each_member's_sign": {"agree": 3, "disagree": 0}, "on_each_pair's_order": {"agree": 1, "disagree": 0, "too_close_to_tell": 2}}, "HSE06 against r²SCAN": {"on_each_member's_sign": {"agree": 3, "disagree": 0}, "on_each_pair's_order": {"agree": 1, "disagree": 0, "too_close_to_tell": 2}, "mean_difference": -0.367, "mean_absolute_difference_as_percent_of_the_mean_size": 3.1, "mean_absolute_difference_in_changes_between_members_as_percent_of_their_mean_size": 13.3}, "DD-PBE0 against r²SCAN": {"on_each_member's_sign": {"agree": 3, "disagree": 0}, "on_each_pair's_order": {"agree": 1, "disagree": 0, "too_close_to_tell": 2}, "mean_difference": -0.4, "mean_absolute_difference_as_percent_of_the_mean_size": 3.4, "mean_absolute_difference_in_changes_between_members_as_percent_of_their_mean_size": 20.0}, "HISS against r²SCAN": {"on_each_member's_sign": {"agree": 3, "disagree": 0}, "on_each_pair's_order": {"agree": 1, "disagree": 0, "too_close_to_tell": 2}, "mean_difference": -1.17, "mean_absolute_difference_as_percent_of_the_mean_size": 10.0, "mean_absolute_difference_in_changes_between_members_as_percent_of_their_mean_size": 40.0}, "HSE06, relaxed against r²SCAN": {"on_each_member's_sign": {"agree": 3, "disagree": 0}, "on_each_pair's_order": {"agree": 1, "disagree": 0, "too_close_to_tell": 2}, "mean_difference": -0.3, "mean_absolute_difference_as_percent_of_the_mean_size": 2.6, "mean_absolute_difference_in_changes_between_members_as_percent_of_their_mean_size": 13.3}}}, {"quantity": "the mean over cells of log10 of D at the edge, in cm²/s, at 300 °C", "methods_and_checks": ["Plane-wave PAW DFT, in periodic amorphous cells of 52 to 72 metal atoms that a learned potential quenched and r²SCAN relaxed. r²SCAN found the structures, and the hybrids are single points there. DD-PBE0 has 1/ε∞ of exact exchange, and HISS is a double range-separated hybrid. \"HSE06, relaxed\" is no single point, but has each structure converged again in HSE06. The hybrids ran only at each cell's weightiest sites and saddles, of which there are mostly 10 to 25. The film wasn't annealed about the proton. At −1, H may be H⁻ on metal, or a hydroxyl beside two electrons that metals trap, which in In–Ga–Zn oxides is usually the lower. The methods share their cells, so they can agree on a difference that is only the cells' scatter, and the margin is only about one standard error of a difference. D is the diffusivity of one defect of charge +1 on a cell's network of hops, and the barrier is that of the lowest way across it. D at the edge is for the Fermi level at the conduction edge, if the proton freely becomes the cell's lowest hydride or, where that was searched, its lowest hydroxyl beside two trapped electrons, which are assumed not to move. It counts H's own three modes in each. A hydride can in fact hop, which may raise it by several decades where the (+1/−1) level is in the gap, while a lower form at −1 would lower it. Nothing that this method gives for defects in this film has been checked against measurements. Against six measured amorphous oxides with Sn or Mg, HSE06's gaps were on average 31% too narrow, and HISS's and DD-PBE0's 12 and 15% off (root mean squares). What follows is of the same method in oxides of In, Ga and Zn alone. For H⁺ in crystalline In₂O₃, HSE06's diffusivity at 450 °C was 6 times the measured one, within our bar of 30 times, but its activation energy was 44% (0.21 eV) too high, which misses our bar of 25%. In amorphous InGaZnO₄, HSE06's diffusivity (a geometric mean of eight cells) was off from four measured ones by a factor of 12 (from the logarithms' root mean square), within the bar of 30, being about 12 times too low at 100 °C and 19 times too high at 400. Its activation energy was 54% (0.44 eV) over the slope through those four, which misses the bar of 25%, and the other methods' were 46 to 68% over. The search was widened after the first comparison, in which HSE06 had a factor of 14 and 61%. The four are from one study, by way of a later paper's figure, of films rich in H whose ratio we took to be 1:1:1, and don't lie on one line: deuterium's slope up to 200 °C is 0.89 eV, and H's from 300 °C is 1.29. In crystalline ZnO, where we set no bar as measured slopes disagree, HSE06's diffusivity at 300 °C was about 85 times two measured ones, which traps may lower. Models of films' anneals and transistors' drift that were built on like calculations have missed their tests against measurements."], "members": [{"member": "SnO₂, in cells of 156 atoms, cooled at 30 K/ps", "note": "6 cells have it, and the standard error is about 0.6.", "r²SCAN": -12.4, "HSE06": -12.7, "DD-PBE0": -12.7, "HISS": -13.5, "HSE06, relaxed": -12.7}, {"member": "Sn:Zn = 1:1, in cells of 155 atoms, cooled at 30 K/ps", "note": "6 cells have it, and the standard error is about 0.3.", "r²SCAN": -11.7, "HSE06": -12.0, "DD-PBE0": -12.1, "HISS": -12.8, "HSE06, relaxed": -11.9}, {"member": "Sn:Zn = 1:2, in cells of 154 atoms, cooled at 30 K/ps", "note": "6 cells have it, and the standard error is about 0.6.", "r²SCAN": -10.9, "HSE06": -11.4, "DD-PBE0": -12.7, "HISS": -13.4, "HSE06, relaxed": -11.4}], "agreement": {"margin": 0.79, "all methods": {"on_each_member's_sign": {"agree": 3, "disagree": 0}, "on_each_pair's_order": {"agree": 0, "disagree": 0, "too_close_to_tell": 3}}, "HSE06 against r²SCAN": {"on_each_member's_sign": {"agree": 3, "disagree": 0}, "on_each_pair's_order": {"agree": 1, "disagree": 0, "too_close_to_tell": 2}, "mean_difference": -0.367, "mean_absolute_difference_as_percent_of_the_mean_size": 3.1, "mean_absolute_difference_in_changes_between_members_as_percent_of_their_mean_size": 13.3}, "DD-PBE0 against r²SCAN": {"on_each_member's_sign": {"agree": 3, "disagree": 0}, "on_each_pair's_order": {"agree": 0, "disagree": 0, "too_close_to_tell": 3}, "mean_difference": -0.833, "mean_absolute_difference_as_percent_of_the_mean_size": 7.1, "mean_absolute_difference_in_changes_between_members_as_percent_of_their_mean_size": 100.0}, "HISS against r²SCAN": {"on_each_member's_sign": {"agree": 3, "disagree": 0}, "on_each_pair's_order": {"agree": 0, "disagree": 0, "too_close_to_tell": 3}, "mean_difference": -1.57, "mean_absolute_difference_as_percent_of_the_mean_size": 13.4, "mean_absolute_difference_in_changes_between_members_as_percent_of_their_mean_size": 93.3}, "HSE06, relaxed against r²SCAN": {"on_each_member's_sign": {"agree": 3, "disagree": 0}, "on_each_pair's_order": {"agree": 1, "disagree": 0, "too_close_to_tell": 2}, "mean_difference": -0.333, "mean_absolute_difference_as_percent_of_the_mean_size": 2.9, "mean_absolute_difference_in_changes_between_members_as_percent_of_their_mean_size": 20.0}}}]}